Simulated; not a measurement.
{"film": "amorphous Ga–Zn oxide (Ga:Zn = 1:1)", "defect": "one added H", "method": "Plane-wave PAW DFT in VASP 6.6.1, with the potentials In_d, Ga_d_GW, Zn, O and H, at 450 eV, in a periodic amorphous cell of about 72 metal atoms, made self-consistent at the one k-point (¼, ¼, ¼). Each run begins with a rough one in PBEsol, which in a charged cell gives a BRMIX warning, as it starts from neutral atoms. Every run is a single point at a structure that r²SCAN relaxed in our DFT code, in a cell that a learned potential had quenched. A defect's structure is a minimum from a search about one site. It needn't be the lowest there, nor its charge the stable one. The cell has one defect for about 100 O, and a uniform background cancels any charge. Its O are matched to the perfect film's by the least movement, which also names any vacant site, and a distance from the defect is from the nearest of that site and its H. The O K edge is the absorption of X-rays by one O's 1s electron, in the dipole approximation, as the mean of three polarisations. The cell is made self-consistent, without spin, with a whole 1s electron or half of one taken from that O and from the cell, in the meta-GGA r²SCAN or LAK. With that density held, the empty levels are found at four special k-points. A line's energy is its level, plus the cost in total energy of the whole hole in the same functional, plus one constant for each method, which puts crystalline ZnO's highest peak at 537.6 eV, the median of seven published spectra, which span 1.1 eV. Lines are Gaussians, 1 eV wide at half height, and there are no vibrations or excitations of a second electron. Everything is for 528 to 548 eV. The edge is where the cross-section first reaches 0.25 Mb, the mean energy is weighted by it, and a peak is a maximum that stands out by 3% of the highest. An initial-state shift is the depth of r²SCAN's 1s level with no hole, less the mean in the perfect cell. For that, the levels of the half of the atoms that lie furthest from the defect are aligned with the perfect cell's. The O is the hydroxyl's, or at a vacancy the one within 4 Å whose level the vacancy changes most, up or down. It's compared with the O at the same site of the perfect film. A film's spectrum would be the mean over all its O. The initial-state shifts aren't corrected for the charged defect's periodic images or background. In, Ga and Zn count as bonded to O within 2.65, 2.35 and 2.5 Å, and to H within 2.45, 2.2 and 2.25, and H to O within 1.3.", "film's_making": "The film is modelled by 8 cubic, periodic and stoichiometric cells of 162 atoms, with no surface and no hydrogen of their own. A learned potential cooled each from a melt, at 10 K/ps from 1,900 to 700 K, at no pressure. r²SCAN relaxed the cells to zero pressure, though a cube keeps a shear stress of about 1 GPa, and aged them: it put a vacancy (neutral, and +2) or a proton at each O, or a hydride beside each metal atom, relaxed, undid that and relaxed again, and kept any form that was over 0.04 eV lower with no O–O or metal–metal bond. A wider search can still find lower ones. A sputtered or ALD film isn't made so, and its structure may differ.", "known_errors": "At three sites in r²SCAN with a whole hole, a 3×3×3 mesh in place of the four k-points changed the cross-section by 1% on average, and moved the edge and peaks by at most 0.1 eV, though a faint peak can come or go. No larger cell was tried, and no second code has repeated a spectrum.", "lab_check": "Six measured peaks of crystalline β-Ga₂O₃, In₂O₃ and Mg(OH)₂ were compared with our nearest ones. On the scale that we had fixed beforehand, from the highest peaks of ZnO and MgO, r²SCAN's with a whole hole were 1.0 eV off on average, or 30% of the peaks' spacing, which misses our bar of 15%. That matched different peaks of MgO, so after seeing the spectra we set the scale here on ZnO alone. On it the miss is 0.5 eV (15%) with a whole hole in either functional, which is no fresh test. Half a hole does as well on the oxides, but gives no separate first peak in the hydroxide. The heights weren't checked, and we found no measured spectrum of a film like these or of a defect.", "series": "O K edges: added H atoms in amorphous Ga–Zn oxide (Ga:Zn = 1:1)", "cell": {"name": "cell 2, site 98", "atoms_with_no_defect": "Ga36 Zn36 O90", "side_Å": 12.53, "film's_density_g/cm³": 5.17}, "charge": "+1", "hydrogen_is": "a hydroxyl", "atoms_within_4_Å_of_the_defect_or_described_below,_by_their_numbers_in_this_cell,_xyz_in_Å": "H 162: 0.00 0.00 0.00; O 98: -0.81 0.36 -0.41; O 89: 1.12 -0.76 1.48; Zn 60: 0.03 1.92 -1.45; O 113: 1.84 -0.80 -1.40; Zn 63: -0.57 -1.83 1.52; Zn 51: -1.88 1.08 1.18; Ga 6: -1.77 -1.39 -1.28; O 84: 1.69 2.03 -0.44; Ga 35: 2.63 0.47 -0.38; O 158: -0.86 -2.64 -0.19; O 92: -0.46 1.97 2.13; Zn 54: 0.61 0.57 2.82; O 73: -2.05 -0.69 2.11; O 75: -1.25 -0.62 -2.87; Zn 47: 0.72 -0.77 -3.01; O 85: -3.45 -0.80 -0.48; O 142: 1.14 1.36 -3.13; Ga 15: 2.62 -1.78 1.85; O 88: 3.70 0.44 1.14; O 147: -0.89 3.59 -1.35", "about_this_form": ["The film doesn't go back once this defect is undone, so its changes include a lasting rearrangement."], "O": "atom 98", "is": "a hydroxyl's O", "neighbours_(and_how_many_O_each_metal_has)": "Zn at 2.05 Å (4 O), Zn at 2.05 Å (4 O), Ga at 2.19 Å (5 O); H at 0.977 Å", "from_the_defect_Å": 0.98, "in_the_perfect_film": "Ga at 1.90 Å (4 O), Zn at 2.01 Å (4 O), Zn at 2.07 Å (4 O), Ga at 2.11 Å (5 O)", "moved_from_there_Å": 0.2, "initial-state_shift_in_r²SCAN_eV": 0.53, "of_which_the_change_from_the_perfect_film_eV": 0.66, "absorption_in_the_perfect_film": {"cross-section_in_Mb_at_every_0.5_eV_from_528_eV": {"r²SCAN, whole hole": "0.00 0.00 0.00 0.00 0.00 0.00 0.01 0.03 0.10 0.21 0.41 0.74 0.98 1.01 0.98 0.93 0.93 1.00 1.16 1.19 1.03 0.90 0.82 0.70 0.55 0.44 0.42 0.39 0.37 0.34 0.31 0.31 0.32 0.33 0.32 0.31 0.30 0.31 0.34 0.35 0.35", "r²SCAN, half a hole": "0.00 0.00 0.00 0.00 0.00 0.01 0.03 0.07 0.13 0.22 0.41 0.67 0.82 0.88 0.88 0.85 0.84 1.01 1.29 1.43 1.39 1.31 1.20 0.98 0.75 0.65 0.60 0.56 0.52 0.46 0.41 0.38 0.40 0.40 0.39 0.36 0.35 0.37 0.38 0.39 0.41", "LAK, whole hole": "0.00 0.00 0.00 0.00 0.00 0.00 0.01 0.04 0.11 0.22 0.43 0.73 0.92 0.95 0.95 0.92 0.91 0.98 1.13 1.12 0.97 0.88 0.81 0.68 0.53 0.43 0.40 0.38 0.35 0.32 0.31 0.31 0.32 0.33 0.31 0.31 0.30 0.31 0.33 0.34 0.35"}, "peaks_in_eV_(and_Mb)": {"r²SCAN, whole hole": "534.3 (1.02), 537.3 (1.21)", "r²SCAN, half a hole": "534.8 (0.89), 537.6 (1.44)", "LAK, whole hole": "534.8 (0.96), 537.2 (1.16)"}, "edge_eV": {"r²SCAN, whole hole": 532.63, "r²SCAN, half a hole": 532.6, "LAK, whole hole": 532.59}, "mean_energy_eV": {"r²SCAN, whole hole": 538.53, "r²SCAN, half a hole": 538.91, "LAK, whole hole": 538.53}}, "absorption_with_the_defect": {"cross-section_in_Mb_at_every_0.5_eV_from_528_eV": {"r²SCAN, whole hole": "0.00 0.00 0.00 0.00 0.00 0.00 0.00 0.00 0.00 0.02 0.06 0.13 0.25 0.51 0.86 1.10 1.20 1.25 1.31 1.30 1.25 1.21 1.03 0.88 0.86 0.86 0.74 0.55 0.43 0.38 0.38 0.38 0.32 0.26 0.25 0.27 0.28 0.28 0.27 0.29 0.33", "r²SCAN, half a hole": "0.00 0.00 0.00 0.00 0.00 0.00 0.00 0.00 0.01 0.04 0.08 0.13 0.22 0.41 0.63 0.76 0.78 0.77 0.86 0.98 1.16 1.39 1.47 1.49 1.45 1.30 1.06 0.86 0.69 0.62 0.62 0.55 0.41 0.34 0.34 0.34 0.33 0.32 0.33 0.36 0.37", "LAK, whole hole": "0.00 0.00 0.00 0.00 0.00 0.00 0.00 0.00 0.00 0.02 0.06 0.13 0.24 0.47 0.82 1.09 1.26 1.33 1.32 1.25 1.18 1.16 1.01 0.86 0.83 0.82 0.75 0.57 0.43 0.36 0.36 0.37 0.33 0.27 0.25 0.26 0.28 0.27 0.26 0.28 0.32"}, "peaks_in_eV_(and_Mb)": {"r²SCAN, whole hole": "537.2 (1.32)", "r²SCAN, half a hole": "539.6 (1.49)", "LAK, whole hole": "536.6 (1.33)"}, "edge_eV": {"r²SCAN, whole hole": 533.99, "r²SCAN, half a hole": 534.1, "LAK, whole hole": 534.03}, "mean_energy_eV": {"r²SCAN, whole hole": 539.14, "r²SCAN, half a hole": 539.89, "LAK, whole hole": 539.13}}, "change_from_the_perfect_film_eV": {"edge": {"r²SCAN, whole hole": 1.36, "r²SCAN, half a hole": 1.5, "LAK, whole hole": 1.45}, "mean energy": {"r²SCAN, whole hole": 0.61, "r²SCAN, half a hole": 0.98, "LAK, whole hole": 0.6}}, "run_times": ["r²SCAN ground state, with core levels and field gradients, in VASP, 2 runs (162 to 163 atoms): 400 to 513 s each on 16 vCPUs (Intel Xeon).", "r²SCAN single point with a core hole, and its absorption at that density, in VASP, 2 runs (162 to 163 atoms): 1,525 to 1,775 s each on 16 vCPUs (AMD EPYC, Intel Xeon).", "r²SCAN single point with half a core hole, and its absorption at that density, in VASP, 2 runs (162 to 163 atoms): 2,382 to 2,494 s each on 16 vCPUs (AMD EPYC).", "LAK single point with a core hole, and its absorption at that density, in VASP, 2 runs (162 to 163 atoms): 1,712 to 1,986 s each on 16 vCPUs (AMD EPYC, Intel Xeon).", "LAK ground state, with core levels and field gradients, in VASP, 2 runs (162 to 163 atoms): 536 to 686 s each on 16 vCPUs (AMD EPYC, Intel Xeon)."]}